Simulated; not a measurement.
{"series": "one dangling bond's passivants (at H178, a dangling bond on Si, backed by two N and one O) in a stack of Si₂N₂O on Si(001), by the passivant", "what_changes": "the passivant", "about": "These values are gathered from the members' own records, and the series may have further members that aren't given here. A pair of members is compared in the methods that have both. The methods disagree on it if two put it in opposite orders, each by more than any stated margin, and it's otherwise too close to tell if one is within that margin. Signs are counted likewise. A percentage is null where the mean size is within the margin. Agreement between methods doesn't show that they're right.", "quantities": [{"quantity": "the energy that passivation takes up, in eV, with atoms exchanged with their elements and the Fermi level at mid-gap in Si", "methods_and_checks": ["Plane-wave PAW DFT, with waves that fade out about a cutoff of 510 eV and end at 561, the one k-point (¼, ¼, ¼) and 0.01 eV of Gaussian smearing. The meta-GGA r²SCAN and the screened hybrid HSE06 each relaxed all the atoms, at a fixed lattice. The learned potential PET-MAD proposed the forms. Each defect is in its lowest held charge, and a group such as OH is whole unless a note says otherwise. A layer's band edges are calculated apart, in the same functional on a k-mesh, and lined up by the potential at its inner atoms. They are the bulk material's, and lack a thin layer's confinement, though a monolayer's are those of the lone sheet. A crystal's have r²SCAN's shift from spin–orbit coupling, which nothing else has, and a glass's lie in the tails of its bands. Against 10 measured activation energies of H₂'s reaction with dangling bonds and of the H's loss, with zero-point terms, HSE06 was 0.35 eV off on average (16% of their size). That missed our marks, but beat predicting no change between like cases. The others' mean misses were: HISS 0.36 eV (17%), r²SCAN 0.39 eV (18%). At the Si and Ge of a channel, its barriers counted from H₂ in the gas were on average 0.33 eV too low (21%), and its energies to free an H atom 0.48 eV too high (18%). Some of the measured barriers count from H₂ dissolved in the oxide, which could move that first error by 0.1 eV (6%) either way. Those are all in Si, SiGe, SiC or SiO₂, and no other material's, passivant's or step's energy was checked. r²SCAN's anharmonic X–H stretches were on average 2.6% from 12 measured ones, some of them on free surfaces. That failed our check, as it did no better between like cases than predicting no change. Against 10 measured levels of dangling bonds at Si and SiC under SiO₂, HSE06 was 0.58 eV off on average (28% of the gap). That failed our check, as it did no better between like cases than predicting no change. On Si its +1/0 levels were on average 0.31 eV too low (28%), and its 0/−1 levels 0.13 eV too high (12%). On SiC those of a C adatom over a second-layer C, which may not be the measured centre, were 2.01 eV too high (62%). Against 46 measured levels of main-group defects in bulk crystals, placed in the middle of such stacks' channels, HSE06 gave a value for 43, and was 0.13 eV off on average (7% of the gap). That missed our marks, but beat predicting no change between like cases. Against 24 measured levels of transition metals placed likewise, HSE06 was 0.18 eV off on average (13% of the gap). That passed our check. Against 9 measured levels in insulators, which are less surely assigned, HSE06 gave a value for 7, and was 0.54 eV off on average (8% of the insulator's calculated gap), mostly too low. That missed our marks, but beat predicting no change between like cases. Against 36 measured valence offsets at insulators, HSE06 was 0.73 eV off on average (36% of their size), mostly too low. That missed our marks, but beat predicting no change between like cases. HSE06's isotropic hyperfine couplings were a median of 22% from 9 measured ones. That missed our marks, but beat predicting no change between like cases."], "members": [{"member": "B in place of the Si", "HSE06": -1.03, "HISS": -0.96, "r²SCAN": -0.83}, {"member": "Cl", "note": "The stack was built round an H atom at this site, so a larger passivant may have less room than one that was there as the insulator grew.", "HSE06": -2.23, "HISS": -2.41, "r²SCAN": -2.38}, {"member": "F", "note": "The stack was built round an H atom at this site, so a larger passivant may have less room than one that was there as the insulator grew.", "HSE06": -5.82, "HISS": -6.1, "r²SCAN": -5.9}, {"member": "H", "HSE06": -1.81, "HISS": -1.9, "r²SCAN": -1.75}, {"member": "OH", "note": "The stack was built round an H atom at this site, so a larger passivant may have less room than one that was there as the insulator grew.", "HSE06": -5.11, "HISS": -5.44, "r²SCAN": -5.14}, {"member": "P in place of the Si", "HSE06": 0.09, "HISS": 0.15, "r²SCAN": 0.29}], "agreement": {"margin": 0.05, "all methods": {"on_each_member's_sign": {"agree": 6, "disagree": 0}, "on_each_pair's_order": {"agree": 15, "disagree": 0}}, "HISS against HSE06": {"on_each_member's_sign": {"agree": 6, "disagree": 0}, "on_each_pair's_order": {"agree": 15, "disagree": 0}, "mean_difference": -0.125, "mean_absolute_difference_as_percent_of_the_mean_size": 6.3, "mean_absolute_difference_in_changes_between_members_as_percent_of_their_mean_size": 7.4}, "r²SCAN against HSE06": {"on_each_member's_sign": {"agree": 6, "disagree": 0}, "on_each_pair's_order": {"agree": 15, "disagree": 0}, "mean_difference": 0.0333, "mean_absolute_difference_as_percent_of_the_mean_size": 4.5, "mean_absolute_difference_in_changes_between_members_as_percent_of_their_mean_size": 6.3}}}, {"quantity": "the binding energy against the free atoms or radicals, in eV, with the Fermi level at mid-gap in Si", "methods_and_checks": ["Plane-wave PAW DFT, with waves that fade out about a cutoff of 510 eV and end at 561, the one k-point (¼, ¼, ¼) and 0.01 eV of Gaussian smearing. The meta-GGA r²SCAN and the screened hybrid HSE06 each relaxed all the atoms, at a fixed lattice. The learned potential PET-MAD proposed the forms. Each defect is in its lowest held charge, and a group such as OH is whole unless a note says otherwise. A layer's band edges are calculated apart, in the same functional on a k-mesh, and lined up by the potential at its inner atoms. They are the bulk material's, and lack a thin layer's confinement, though a monolayer's are those of the lone sheet. A crystal's have r²SCAN's shift from spin–orbit coupling, which nothing else has, and a glass's lie in the tails of its bands. Against 10 measured activation energies of H₂'s reaction with dangling bonds and of the H's loss, with zero-point terms, HSE06 was 0.35 eV off on average (16% of their size). That missed our marks, but beat predicting no change between like cases. The others' mean misses were: HISS 0.36 eV (17%), r²SCAN 0.39 eV (18%). At the Si and Ge of a channel, its barriers counted from H₂ in the gas were on average 0.33 eV too low (21%), and its energies to free an H atom 0.48 eV too high (18%). Some of the measured barriers count from H₂ dissolved in the oxide, which could move that first error by 0.1 eV (6%) either way. Those are all in Si, SiGe, SiC or SiO₂, and no other material's, passivant's or step's energy was checked. r²SCAN's anharmonic X–H stretches were on average 2.6% from 12 measured ones, some of them on free surfaces. That failed our check, as it did no better between like cases than predicting no change. Against 10 measured levels of dangling bonds at Si and SiC under SiO₂, HSE06 was 0.58 eV off on average (28% of the gap). That failed our check, as it did no better between like cases than predicting no change. On Si its +1/0 levels were on average 0.31 eV too low (28%), and its 0/−1 levels 0.13 eV too high (12%). On SiC those of a C adatom over a second-layer C, which may not be the measured centre, were 2.01 eV too high (62%). Against 46 measured levels of main-group defects in bulk crystals, placed in the middle of such stacks' channels, HSE06 gave a value for 43, and was 0.13 eV off on average (7% of the gap). That missed our marks, but beat predicting no change between like cases. Against 24 measured levels of transition metals placed likewise, HSE06 was 0.18 eV off on average (13% of the gap). That passed our check. Against 9 measured levels in insulators, which are less surely assigned, HSE06 gave a value for 7, and was 0.54 eV off on average (8% of the insulator's calculated gap), mostly too low. That missed our marks, but beat predicting no change between like cases. Against 36 measured valence offsets at insulators, HSE06 was 0.73 eV off on average (36% of their size), mostly too low. That missed our marks, but beat predicting no change between like cases. HSE06's isotropic hyperfine couplings were a median of 22% from 9 measured ones. That missed our marks, but beat predicting no change between like cases."], "members": [{"member": "Cl", "note": "The stack was built round an H atom at this site, so a larger passivant may have less room than one that was there as the insulator grew.", "HSE06": 3.53, "HISS": 3.62, "r²SCAN": 3.67}, {"member": "F", "note": "The stack was built round an H atom at this site, so a larger passivant may have less room than one that was there as the insulator grew.", "HSE06": 6.59, "HISS": 6.75, "r²SCAN": 6.75}, {"member": "H", "HSE06": 4.08, "HISS": 4.16, "r²SCAN": 4.09}, {"member": "OH", "note": "The stack was built round an H atom at this site, so a larger passivant may have less room than one that was there as the insulator grew.", "HSE06": 5.5, "HISS": 5.67, "r²SCAN": 5.59}], "agreement": {"margin": 0.05, "all methods": {"on_each_member's_sign": {"agree": 4, "disagree": 0}, "on_each_pair's_order": {"agree": 6, "disagree": 0}}, "HISS against HSE06": {"on_each_member's_sign": {"agree": 4, "disagree": 0}, "on_each_pair's_order": {"agree": 6, "disagree": 0}, "mean_difference": 0.125, "mean_absolute_difference_as_percent_of_the_mean_size": 2.5, "mean_absolute_difference_in_changes_between_members_as_percent_of_their_mean_size": 3.2}, "r²SCAN against HSE06": {"on_each_member's_sign": {"agree": 4, "disagree": 0}, "on_each_pair's_order": {"agree": 6, "disagree": 0}, "mean_difference": 0.1, "mean_absolute_difference_as_percent_of_the_mean_size": 2.0, "mean_absolute_difference_in_changes_between_members_as_percent_of_their_mean_size": 4.7}}}]}